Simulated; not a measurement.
{"formula": "BiVSbO6", "space_group": "C2/c", "property": "phonon spectrum", "method": {"name": "harmonic phonons by finite displacements in r²SCAN+U", "program": "Our DFT code for the forces and phonopy 4.13 for the interpolation, with our own scripts for the force constants and sums", "known_error": "In our tests of r²SCAN, 11 of 136 crystals with a measured structure had an imaginary mode, and in 7 crystals whose lowest mode was at 20i to 73i cm⁻¹, VASP's lay within 9 cm⁻¹ of it."}, "notes": ["The force constants are from frozen waves at 6 distinct wavevectors, on a superlattice that is at least 10 Å across.", "The LO–TO splitting is from Born charges and ε∞ found by perturbation theory in our DFT code with PBEsol+U, on the crystal as relaxed in PBEsol+U, with a U of 2.4 eV on V, so the longitudinal modes and the highest frequency are less sure than the rest.", "The optical frequencies at Γ are without the shift of the longitudinal modes.", "The zone's boundary is listed only where a wave doubles the cell.", "The dispersion's lines are in the reciprocal axes of the conventional cell, and run from Γ up to the wave that doubles the primitive cell. A point with * is interpolated, which is least sure for the lowest branches, and can make a real mode imaginary. At ζ = 0 the longitudinal modes have their shift for that direction.", "A negative frequency is an imaginary one.", "Wavevectors q are in the reciprocal axes of the conventional cell. After ≡ comes the shortest equivalent one.", "The vibrations are calculated without spin–orbit coupling, which can shift them with such heavy atoms.", "The remaining notes are on the crystal's structure and ground state.", "r²SCAN+U can choose the wrong magnetic order, or give one to a crystal that really has none.", "A U can give moments to a compound with one d electron that really has none, as it does the metal SrVO₃, and VO₂, whose ions really pair.", "With a U, an order of the d orbitals can distort a crystal far more than it really does."], "caution": "Some of these results are doubtful; see the notes after them.", "values": {"has_imaginary_modes": true, "most_imaginary_frequency_cm-1": -57, "most_imaginary_at": "q = (1/2, 1/2, 0)", "highest_frequency_cm-1": 706, "optical_frequencies_at_gamma_cm-1": [27, 61, 81, 81, 100, 101, 101, 127, 138, 142, 152, 190, 195, 212, 232, 236, 257, 277, 295, 302, 304, 306, 314, 332, 348, 349, 359, 371, 391, 427, 449, 455, 460, 484, 489, 492, 499, 499, 533, 537, 546, 556, 598, 627, 633, 640, 645, 653, 658, 669, 702], "highest_longitudinal_frequency_at_gamma_cm-1": 706, "frequencies_at_zone_boundary_cm-1": {"q = (1/2, 1/2, 0)": [-57, 19, 51, 70, 73, 77, 80, 88, 96, 129, 131, 153, 153, 192, 192, 208, 220, 225, 239, 250, 258, 273, 279, 290, 300, 307, 336, 351, 364, 367, 388, 411, 449, 458, 467, 474, 490, 493, 505, 510, 535, 537, 544, 564, 573, 599, 602, 623, 646, 653, 667, 676, 677, 695], "q = (1, 0, 0) ≡ (0, 1, 0)": [23, 48, 55, 68, 76, 84, 85, 86, 111, 126, 134, 154, 156, 160, 193, 194, 224, 239, 259, 259, 265, 279, 280, 290, 302, 306, 346, 350, 362, 373, 379, 404, 442, 454, 457, 472, 483, 488, 519, 521, 521, 532, 538, 558, 587, 595, 596, 633, 639, 640, 662, 673, 681, 686], "q = (0, 0, 1/2)": [45, 45, 49, 49, 79, 79, 98, 98, 102, 102, 143, 143, 155, 155, 208, 208, 216, 216, 262, 262, 291, 291, 298, 298, 320, 320, 338, 338, 354, 354, 391, 391, 432, 432, 469, 469, 477, 477, 513, 513, 517, 517, 545, 545, 621, 621, 636, 636, 645, 645, 663, 663, 697, 697], "q = (1/2, 1/2, 1/2)": [53, 58, 63, 68, 75, 79, 81, 87, 117, 118, 140, 141, 155, 184, 197, 197, 226, 237, 237, 240, 270, 272, 283, 285, 299, 303, 350, 352, 361, 368, 398, 416, 435, 450, 467, 483, 484, 485, 515, 516, 518, 540, 548, 561, 562, 582, 621, 636, 646, 650, 669, 673, 678, 689], "q = (1, 0, 1/2) ≡ (0, 1, 1/2)": [59, 59, 68, 68, 74, 74, 92, 92, 122, 122, 145, 145, 164, 164, 185, 185, 241, 241, 264, 264, 272, 272, 285, 285, 302, 302, 354, 354, 375, 375, 392, 392, 434, 434, 467, 467, 487, 487, 516, 516, 528, 528, 549, 549, 571, 571, 629, 629, 639, 639, 673, 673, 678, 678]}, "dispersion_cm-1": {"(ζ, 0, 0)": {"ζ = 0": [0, 0, 0, 58, 61, 81, 84, 100, 101, 127, 130, 142, 146, 152, 190, 195, 213, 232, 236, 257, 295, 302, 304, 307, 307, 314, 332, 348, 350, 359, 371, 418, 427, 455, 460, 478, 489, 491, 499, 499, 533, 537, 546, 553, 596, 598, 633, 640, 645, 653, 658, 669, 698, 702], "ζ = 1/2*": [33, 64, 68, 72, 74, 81, 95, 97, 106, 125, 145, 156, 157, 180, 186, 203, 203, 208, 248, 257, 276, 278, 280, 292, 295, 321, 334, 337, 362, 378, 393, 409, 439, 446, 460, 475, 481, 487, 507, 522, 534, 536, 543, 561, 561, 591, 614, 632, 648, 657, 667, 670, 683, 694], "ζ = 1": [23, 48, 55, 68, 76, 84, 85, 86, 111, 126, 134, 154, 156, 160, 193, 194, 224, 239, 259, 259, 265, 279, 280, 290, 302, 306, 346, 350, 362, 373, 379, 404, 442, 454, 457, 472, 483, 488, 519, 521, 521, 532, 538, 558, 587, 595, 596, 633, 639, 640, 662, 673, 681, 686]}, "(0, ζ, 0)": {"ζ = 0": [0, 0, 0, 27, 73, 81, 100, 101, 101, 124, 127, 138, 142, 152, 195, 195, 212, 232, 236, 277, 277, 296, 302, 304, 314, 332, 348, 349, 356, 359, 391, 416, 427, 449, 460, 484, 485, 489, 492, 499, 533, 537, 546, 556, 560, 627, 633, 637, 645, 651, 653, 659, 669, 702], "ζ = 1/2*": [27, 47, 58, 73, 85, 95, 96, 99, 109, 114, 133, 145, 149, 152, 182, 194, 210, 238, 248, 269, 278, 285, 300, 302, 304, 321, 351, 354, 361, 363, 389, 411, 433, 437, 450, 471, 483, 492, 507, 518, 521, 532, 536, 554, 572, 614, 622, 637, 644, 645, 660, 665, 677, 691], "ζ = 1": [23, 48, 55, 68, 76, 84, 85, 86, 111, 126, 134, 154, 156, 160, 193, 194, 224, 239, 259, 259, 265, 279, 280, 290, 302, 306, 346, 350, 362, 373, 379, 404, 442, 454, 457, 472, 483, 488, 519, 521, 521, 532, 538, 558, 587, 595, 596, 633, 639, 640, 662, 673, 681, 686]}, "(0, 0, ζ)": {"ζ = 0": [0, 0, 0, 61, 65, 81, 99, 100, 101, 127, 137, 142, 150, 152, 190, 196, 232, 236, 257, 260, 277, 295, 302, 304, 307, 314, 332, 348, 350, 359, 371, 408, 427, 455, 455, 460, 484, 489, 499, 499, 533, 537, 546, 547, 598, 615, 633, 640, 645, 653, 658, 669, 676, 702], "ζ = 1/4*": [25, 26, 42, 59, 62, 85, 99, 102, 102, 110, 139, 144, 151, 156, 196, 201, 226, 228, 261, 261, 283, 295, 298, 302, 309, 325, 329, 346, 351, 357, 375, 411, 418, 446, 460, 466, 482, 483, 503, 504, 528, 529, 544, 546, 607, 622, 631, 641, 644, 649, 660, 666, 685, 702], "ζ = 1/2": [45, 45, 49, 49, 79, 79, 98, 98, 102, 102, 143, 143, 155, 155, 208, 208, 216, 216, 262, 262, 291, 291, 298, 298, 320, 320, 338, 338, 354, 354, 391, 391, 432, 432, 469, 469, 477, 477, 513, 513, 517, 517, 545, 545, 621, 621, 636, 636, 645, 645, 663, 663, 697, 697]}}, "density_of_states": {"bin_width_cm-1": 40, "percent_of_modes": [1, 8, 8, 6, 5, 5, 6, 8, 5, 5, 3, 6, 7, 8, 3, 4, 8, 3], "percent_imaginary": 0.1}, "mean_frequency_cm-1": null, "zero_point_energy_meV_per_atom": null, "vibrational_entropy_J_per_K_mol_atoms": null, "isochoric_heat_capacity_J_per_K_mol_atoms": null}, "structure": {"cell": {"a": 5.138, "b": 9.124, "c": 9.908, "beta": 91}, "sites": [["Bi", "4a", 0, 0, 0], ["V", "4e", 0, 0.3384, 0.25], ["Sb", "4e", 0, 0.664, 0.25], ["O", "8f", 0.1268, 0.496, 0.1409], ["O", "8f", 0.1817, 0.1845, 0.1403], ["O", "8f", 0.1931, 0.1852, 0.6437]], "relaxed_in": "r²SCAN+U (U = 1 eV on V)", "starting_structure": "a calculated one from the Alexandria database"}, "ground_state": {"method": "r²SCAN+U", "program": "our DFT code", "energy_above_hull_meV_per_atom": 49, "magnetic_order": "ferromagnetic", "kind_of_order_is_decided_in_this_method": false}, "notes_on_the_results": {"notes": ["There are imaginary modes at 1 of the 6 wavevectors that were calculated. The lowest calculated mode is 57i cm⁻¹ at q = (1/2, 1/2, 0). It has 39% of its kinetic energy on O, 33% on Bi and 27% on Sb. O moves furthest. So the crystal would distort at 0 K, unless zero-point motion prevents it. Heat can make such a structure stable, which harmonic phonons can't show.", "The sums over the modes don't count as values, since they need every mode to be real. With every imaginary mode taken as a real one of the same size, the sums over the zone give a mean frequency of 354 cm⁻¹, a zero-point energy of 65.8 meV per atom, and at 298 K an entropy of 20.9 and a heat capacity of 19.0 J/(K·mol of atoms).", "The forces are those of its calculated ferromagnetic order at 0 K.", "Its d or f orbitals are ordered, and how its modes split depends on which of their states the search found.", "The remaining notes are on the crystal's structure and ground state.", "The crystal's relaxation began in space group P-31c with 18 atoms in the primitive cell, and didn't keep that symmetry.", "The magnetic order is undecided, since the lowest states are too close to rank with confidence."]}, "run_times": {"this_property": ["Our DFT code, r²SCAN+U single point, 134 runs (spin-polarised): from 77 s (36 atoms, 128 k-points) to 13 min (72 atoms, 64 k-points) on 16 vCPUs, summing to 12 h.", "Our DFT code, PBEsol+U single point, 2 runs (36 atoms, 24 k-points, spin-polarised): 27 to 35 s each on 4 vCPUs (Intel Xeon).", "Our DFT code, PBEsol+U single point, 3 runs (spin-polarised): from 13 s (18 atoms, 160 k-points) to 34 s (36 atoms, 96 k-points) on 16 vCPUs (AMD EPYC), summing to 78 s.", "Our DFT code, PBEsol+U search for the lowest filling of the orbitals (36 atoms, 6 k-points, spin-polarised, light settings): 6.4 min on 4 vCPUs (Intel Xeon).", "Our DFT code, PBEsol+U relaxation (36 atoms, 54 k-points, spin-polarised, 7 steps): 50 s on 16 vCPUs (AMD EPYC).", "Our DFT code, PBEsol+U single point with band energies, 3 runs (18 atoms, 160 k-points, spin-polarised): from 9 s (bands at 15 k-points) to 27 s (bands at 180 k-points) on 16 vCPUs, summing to 53 s.", "Our DFT code, PBEsol+U DFPT permittivity and Born charges with their ground state (18 atoms, 160 k-points, further k-points of its own for the field's response, spin-polarised): 2.3 min on 16 vCPUs (AMD EPYC).", "phonopy, phonon spectrum and thermal properties from given force constants (18 atoms): 9 s on 4 vCPUs (AMD EPYC).", "phonopy, phonon density of states from given force constants (18 atoms): 4 s on 4 vCPUs (AMD EPYC).", "phonopy, phonon dispersion from given force constants (18 atoms): 2 s on 4 vCPUs (AMD EPYC).", "Together these used 201 vCPU-hours."]}}